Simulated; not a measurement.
{"formula": "Cd3ZnO4", "space_group": "P-43m", "property": "band gap", "method": {"name": "HSE06, without phonons or spin–orbit coupling, but for the values that name the coupling", "program": "dft", "known_error": "In our tests on 31 oxides and halides of Zn, Cd, Ga, In, Ge, Sn or Sb, HSE06's gap was nearly always narrower than the measured one, by 0.55 eV on average."}, "notes": ["The change that spin–orbit coupling makes to the gap is from HSE06 made self-consistent with it."], "caution": "The crystal's structure or ground state is in some doubt; see the notes after the results.", "structure": {"cell": {"a": 4.935}, "sites": [["Cd", "3c", 0, 0.5, 0.5], ["Zn", "1a", 0, 0, 0], ["O", "4e", 0.2317, 0.2317, 0.2317]], "relaxed_in": "r²SCAN", "starting_structure": "a calculated one from the Alexandria database"}, "values": {"band_gap_eV": 1.21, "gap_type": "direct", "valence_top_at": "Γ", "conduction_bottom_at": "Γ", "least_direct_gap_eV": 1.21, "band_gap_with_spin_orbit_eV": 1.2, "least_direct_gap_with_spin_orbit_eV": 1.2}, "measured": ["Measured on ZnCd3O4 (alloy, Fm-3m): optical gap 2.8 eV."], "ground_state": {"method": "r²SCAN", "program": "dft", "energy_above_hull_meV_per_atom": 85, "band_gap_eV": 0.2, "magnetic_order": "none"}, "notes_on_the_results": {"notes": ["The remaining notes are on the crystal's structure and ground state.", "Another structure of this formula, one from Alexandria in space group Pmn2_1, lies 22 meV per atom below the crystal."]}, "run_times": {"this_property": ["HSE06 single point (8 atoms, 128 k-points): 11 s on 16 vCPUs (AMD EPYC).", "r²SCAN+SOC single point with band energies (8 atoms, 5×5×5 k-mesh, with a search for the band edges over many further k-points): 6 s on 16 vCPUs (AMD EPYC).", "HSE06+SOC single point (8 atoms, 128 k-points): 68 s on 16 vCPUs (AMD EPYC).", "Together these used 23 vCPU-minutes."]}}